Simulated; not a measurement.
{"formula": "Na2PuSnS4", "space_group": "P2/m", "property": "magnetic ground state among collinear orders", "method": {"name": "r²SCAN", "program": "dft", "known_error": "On compounds of Ce, Yb and the actinides in our tests, it told rightly whether a magnet has a net moment or is an antiferromagnet in 29 of 41, and gave moments to 30 of 43 that have no magnetic order."}, "notes": ["The moments are spins alone, and a site's is that within a sphere whose radius is about 0.4 of its atom's shortest bond.", "A label such as S2 counts that element's sites, in the structure's order.", "The values with spin–orbit coupling rest on a further run, with no atom moved and the spins started along c. All the others leave it out. A small change in an actinide's spin doesn't show that the coupling matters little.", "A partly filled 5f shell has several states in r²SCAN, and a calculation can end in one that is up to 0.1 eV per atom above the lowest, with another gap and another ranking of the magnetic orders.", "The moments on plutonium are the spins alone, without the orbital moment, which opposes the spin and is usually as large or larger. The real moments on plutonium, and their order, may be quite different, or they may vanish. With five 5f electrons plutonium's real moment is about 1 μB at most, and with six it is zero, so a larger spin here doesn't mean a larger real moment.", "r²SCAN puts the filled 5f levels of plutonium too high and the empty ones too low, which can close a gap.", "r²SCAN can give a metal moments that are too large, or that the real one lacks, and can choose the wrong order."], "caution": "Some of these results are doubtful; see the notes after them.", "structure": {"cell": {"a": 6.964, "b": 4.021, "c": 7.003, "beta": 109.2}, "sites": [["Na", "1a", 0, 0, 0], ["Na", "1f", 0, 0.5, 0.5], ["Pu", "1e", 0.5, 0.5, 0], ["Sn", "1g", 0.5, 0, 0.5], ["S", "2m", 0.271, 0, 0.7523], ["S", "2n", 0.2722, 0.5, 0.2574]], "relaxed_in": "r²SCAN", "starting_structure": "a calculated one from the Alexandria database"}, "values": {"magnetic_order": "antiferromagnetic", "kind_of_order_is_decided_in_this_method": true, "net_moment_μB_per_formula_unit": 0.0, "site_moments_μB": {"Pu": [4.64, -4.64], "S2": [0.06, -0.06]}, "with_spin_orbit": {"sizes_of_spin_moments_μB": {"Pu": 4.4}}, "without_it_on_the_same_k_points": {"sizes_of_spin_moments_μB": {"Pu": 4.64}}, "list_of_orders": [{"order": "the ground state's order (spins opposed in all of the Pu–Pu pairs at 3.98 Å, none at 6.97 Å and all at 7.05 Å)", "energy_meV_per_magnetic_atom": -13.5}, {"order": "spins opposed in all of the Pu–Pu pairs at 3.98 Å, all at 6.97 Å and all at 7.05 Å", "energy_meV_per_magnetic_atom": -12.9}, {"order": "spins opposed in none of the Pu–Pu pairs at 3.98 Å, none at 6.97 Å and all at 7.05 Å", "energy_meV_per_magnetic_atom": -12.8}, {"order": "spins opposed in all of the Pu–Pu pairs at 3.98 Å, none at 6.97 Å and none at 7.05 Å", "energy_meV_per_magnetic_atom": -10.2}, {"order": "parallel spins", "energy_meV_per_magnetic_atom": 0}]}, "ground_state": {"method": "r²SCAN", "program": "dft", "energy_above_hull_meV_per_atom": 47}, "notes_on_the_results": {"notes": ["By their coarse meshes of k-points, the list's energies can be several meV off.", "Spins are opposed in all of the Pu–Pu pairs at 4.02 Å. The spins form alternating (011) layers, 3.4 Å apart.", "This is the lowest state found from eight collinear starts. The list's distances and energies, per Pu, are from rougher runs with fewer k-points, on the structure relaxed from parallel spins. With the two compared states relaxed and with the full k-points, this state lies 14.7 meV per Pu below parallel spins. The list leaves out further states, from −9.6 up.", "Spin–orbit coupling takes the ground state's density of states at the Fermi level from 0.29 to 0.69 per eV per atom. So large a change may come from a sharp peak, and is then unreliable."]}}